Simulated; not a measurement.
{"formula": "Tl2Co(H2P2O7)2·2H2O", "space_group": "P-1", "property": "refractive index and optical absorption", "method": {"name": "r²SCAN+U by independent particles, moved to HSE06's gap, without excitons, local fields, phonons or spin–orbit coupling", "program": "dft", "known_error": "We have no test on magnets, and in our tests on 54 other crystals with direct gaps over 1.2 eV, it missed the refractive index measured below the gap by 3% on average."}, "notes": ["In a magnet one shift for all transitions is crude, and those within an ion's own shell, which colour many such crystals, are missing. If p, d or f levels of Tl form a band edge, spin–orbit coupling mixes them, which can brighten a weak or forbidden transition, though not one that parity forbids, and can shrink the spread between polarisations.", "The onsets share the error of HSE06's gap. In our tests on 44 magnetic insulators of 3d metals, HSE06 missed the measured gap, mostly an edge of absorption, by 0.7 eV on average, and was usually too wide.", "Coordinates of k are in the reciprocal axes of the conventional cell.", "The remaining notes are on the crystal's structure and ground state.", "In our tests on oxides, the gap in r²SCAN with a U missed measured ones by 0.5 eV on average, and was about as often too wide as too narrow.", "r²SCAN+U can choose the wrong magnetic order, or give one to a crystal that really has none."], "caution": "The crystal's structure or ground state is in some doubt; see the notes after the results.", "structure": {"cell": {"a": 6.944, "b": 7.432, "c": 7.662, "alpha": 80.66, "beta": 72.16, "gamma": 84.79}, "sites": [["Tl", "2i", 0.3929, 0.7733, 0.1981], ["Co", "1a", 0, 0, 0], ["H", "2i", 0.1226, 0.1844, 0.6484], ["H", "2i", 0.1103, 0.3205, 0.7906], ["H", "2i", 0.2359, 0.4568, 0.0374], ["H", "2i", 0.4381, 0.234, 0.4196], ["P", "2i", 0.1634, 0.228, 0.2615], ["P", "2i", 0.2511, 0.6929, 0.7448], ["O", "2i", 0.0516, 0.2113, 0.7742], ["O", "2i", 0.0753, 0.738, 0.6444], ["O", "2i", 0.194, 0.1054, 0.1158], ["O", "2i", 0.2475, 0.1573, 0.4193], ["O", "2i", 0.2505, 0.4192, 0.1682], ["O", "2i", 0.226, 0.4991, 0.8429], ["O", "2i", 0.2451, 0.8347, 0.866], ["O", "2i", 0.4395, 0.7063, 0.5701]], "relaxed_in": "r²SCAN+U (U = 2.3 eV on Co)", "starting_structure": "a calculated one from the Materials Project"}, "values": {"refractive_index_at_long_wavelengths": 1.64, "electronic_permittivity": 2.68, "refractive_index_at_589_nm": 1.65, "refractive_index_at_589_nm_by_polarisation": {"at 38° from a": 1.64, "at 29° from b": 1.64, "at 24° from c": 1.68}, "birefringence_at_long_wavelengths": 0.034, "birefringence_at_589_nm": 0.034, "abbe_number": 53, "onset_of_direct_absorption_at_1_per_μm_eV": 6.02, "onset_above_band_gap_eV": 0.96, "onset_of_direct_absorption_at_10_per_μm_eV": 6.74, "direct_absorption_at_589_nm_per_μm": 0, "efficiency_of_an_ideal_solar_cell_0.5_μm_thick_by_direct_absorption_percent": 0.0}, "ground_state": {"method": "r²SCAN+U", "program": "dft", "energy_above_hull_meV_per_atom": 0, "magnetic_order": "ferromagnetic", "kind_of_order_is_decided_in_this_method": false}, "notes_on_the_results": {"notes": ["Every transition is moved up by 1.07 eV, which makes the least direct gap 5.05 eV, as in HSE06. That is also its band gap.", "The transition across r²SCAN+U's least direct gap, at the zone-boundary point k = (0, 0.5, 0.5), is forbidden or nearly so: its Kane energy 2|p|²/m is under 0.01 eV. The first transition at that point whose mean Kane energy is 1 eV or more lies 1.48 eV higher.", "Direct absorption that is under 1 per μm, but can still matter in a thick piece, begins at the least direct gap of 5.05 eV.", "Some polarisation reaches 1 per μm at 5.85 eV, and at 6.19 eV all of them do, a spread of 0.34 eV. The first polarisation lies at 15° from b and the last at 56° from b, 70° apart. In between, the strongest absorption falls back to 0.91 per μm, at 5.99 eV.", "Up to 12 eV, the mean ε₂, smoothed, has a peak of 2.9 at 8.5 eV.", "The remaining notes are on the crystal's structure and ground state.", "The magnetic order is undecided, since the lowest states are too close to rank with confidence."]}, "run_times": {"this_property": ["HSE06 single point with band energies (31 atoms, 18 k-points, bands at 6 k-points, spin-polarised): 89 s on 16 vCPUs (AMD EPYC).", "r²SCAN+U single point with independent-particle optics, 2 runs (31 atoms, 120 k-points, spin-polarised): 2.3 min (1 k-point for the optics, 56 empty bands) and 33 min (89 empty bands) on 16 vCPUs (AMD EPYC).", "Together these used 9.8 vCPU-hours."]}}